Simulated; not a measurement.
{"formula": "Tl2Hg3Se4", "space_group": "C2/c", "property": "an insulator's gap by self-consistent GW, the same whatever the starting functional", "method": {"name": "QSGW, starting from the crystal as relaxed in r²SCAN+rVV10", "program": "VASP 6.6.1; our DFT code", "as_run": ["QSGW, by VASP on top of our DFT code's G₀W₀, on the structure that r²SCAN+rVV10 relaxed in our DFT code, without spin–orbit coupling or phonons. Starting from HSE06, the levels and orbitals are iterated in both G and the screening."], "by_quantity": ["band gap, least direct gap: QSGW"], "in_general": "Quasiparticle self-consistent GW iterates the levels and orbitals until they reproduce themselves, so it doesn't depend on the starting functional. Its screening lacks the attraction between electrons and holes and is too weak, so its gaps were 0.55 eV wider than measured ones on average over 154 crystals (Großmann and colleagues, 2025). Spin–orbit coupling and phonons, which both narrow gaps, are left out. Our DFT code calculates the first step and VASP the further cycles. Our own scripts extrapolate the first step in plane waves and k-points, add the cycles' change, corrected for their coarse mesh, and interpolate onto denser bands."}, "notes": ["QSGW, by VASP on top of our DFT code's G₀W₀, on the structure that r²SCAN+rVV10 relaxed in our DFT code, without spin–orbit coupling or phonons. Starting from HSE06, the levels and orbitals are iterated in both G and the screening."], "values": {"band_gap_by_QSGW_in_eV": 2.09, "least_direct_gap_by_QSGW_in_eV": 2.26}, "structure": {"cell": {"a": 12.01, "b": 6.972, "c": 13.282, "beta": 116.2}, "sites": [["Tl", "8f", 0.1661, 0.0861, 0.0472], ["Hg", "4e", 0, 0.1349, 0.25], ["Hg", "8f", 0.0572, 0.3802, 0.6528], ["Se", "8f", 0.0987, 0.3597, 0.4325], ["Se", "8f", 0.1839, 0.1026, 0.7624]], "relaxed_in": "r²SCAN+rVV10", "starting_structure": "a measured one from the Crystallography Open Database"}, "notes_on_the_results": {"notes": ["Band gap by QSGW: 2.09 eV, indirect, from a point near k = (0.87, 0.32, −0.32) to Γ. The least direct gap is 2.26 eV, at Γ. Here k is in the reciprocal axes of the conventional cell.", "Between the two edge states HSE06 gives a gap of 1.78 eV, one step of GW from it gives 2.06 and QSGW gives 2.09.", "Spin–orbit coupling narrows r²SCAN's gap by 0.02 eV, which isn't included."], "on_the_method": {"caveats": ["The numerical error is about ±0.13 eV, its largest part from interpolating between the mesh's k-points."], "uncertainty_of_the_calculation": {"band gap": "0.13 eV"}}}, "run_times": {"this_calculation": ["Our DFT code, G₀W₀@HSE06 quasiparticle energies with their ground state (18 atoms, 2×2×2 k-mesh, 1,283 bands, 100 eV screening cutoff): 2.7 min on 16 vCPUs (Intel Xeon).", "Our DFT code, G₀W₀@HSE06 quasiparticle energies with their ground state (18 atoms, 15 k-points, 1,283 bands, 100 eV screening cutoff): 1.7 min on 60 vCPUs (AMD EPYC).", "Our DFT code, G₀W₀@r²SCAN quasiparticle energies with their ground state, 2 runs (18 atoms, 1 k-point): 19 s (1,283 bands, 100 eV screening cutoff) and 32 s (1,385 bands, 105 eV screening cutoff) on 4 vCPUs (AMD EPYC).", "Our DFT code, G₀W₀@r²SCAN quasiparticle energies with their ground state (18 atoms, 1 k-point, 2,567 bands, 165 eV screening cutoff): 15 s on 16 vCPUs (AMD EPYC).", "Our DFT code, G₀W₀@r²SCAN quasiparticle energies with their ground state (18 atoms, 1 k-point, 4,916 bands, 260 eV screening cutoff): 49 s on 60 vCPUs (AMD EPYC).", "Our DFT code, r²SCAN+rVV10 single point with band energies, 2 runs (18 atoms, 24 k-points): 10 s (bands at 1 k-point) and 14 s (bands at 5 k-points) on 4 vCPUs (AMD EPYC).", "Our DFT code, r²SCAN single point (18 atoms, 24 k-points): 13 s on 4 vCPUs (AMD EPYC).", "Our DFT code, r²SCAN single point (18 atoms, 81 k-points): 30 s on 16 vCPUs (Intel Xeon).", "Our DFT code, r²SCAN single point with band energies, 2 runs (18 atoms, 24 k-points): 36 s (bands at 34 k-points) and 71 s (bands at 55 k-points) on 16 vCPUs (Intel Xeon).", "Our DFT code, r²SCAN single point with band energies, 2 runs (18 atoms, 24 k-points): 11 s (bands at 2 k-points) and 28 s (bands at 15 k-points) on 4 vCPUs (AMD EPYC).", "Our DFT code, r²SCAN+SOC single point with band energies (18 atoms, 24 k-points, with a search for the band edges over many further k-points): 63 s on 16 vCPUs (Intel Xeon)."]}}